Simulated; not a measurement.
{"formula": "YPd2Pb", "space_group": "Fm-3m", "property": "optical response and colour of a metal", "method": {"name": "r²SCAN", "program": "dft", "known_error": "In our tests on 21 metals, its reflectance near 633 nm missed the measured one by 4 percentage points in the median, but by 19 to 28 in copper, TiN and AuAl₂, and in an earlier test by 38 in VN."}, "notes": ["The spectrum is that of independent particles, without local fields or spin–orbit coupling. The free electrons' damping isn't calculated, but taken as 0.1 eV. The transitions between bands are smeared by 0.1 eV, and their lifetimes, which would smooth peaks and dips, are left out.", "A reflectance is a flat surface's at normal incidence, and the colour is that of its mirror reflection in daylight. They and ε are means over polarisations. The film is free-standing and has that mean ε, and the sunlight is AM1.5G. The sphere is far smaller than the wavelength, and a value for a range is a mean over photon energy. The dip is the lowest clear local minimum from 390 to 750 nm, and its place is only rough.", "The lowest plasmon is taken as the first energy at which ε₁ rises through zero with an ε₂ under 2, or under 5 if that zero is sharp. The strongest peak of energy loss can lie far higher. Over 8 eV ε₁ often grazes zero, so the plasmon can be many eV wide, and another zero could have counted. Its energy hasn't been tested against measurement."], "structure": {"cell": {"a": 6.842}, "sites": [["Y", "4a", 0, 0, 0], ["Pd", "8c", 0.25, 0.25, 0.25], ["Pb", "4b", 0.5, 0.5, 0.5]], "relaxed_in": "r²SCAN", "starting_structure": "a measured one from the Crystallography Open Database"}, "values": {"unscreened_plasma_energy_of_free_electrons_eV": 5.07, "lowest_plasmon_eV": 11.58, "interband_onset_eV": null, "reflectance_percent": {"450 nm": 28, "550 nm": 51, "633 nm": 66, "650 nm": 66}, "permittivity_at_633_nm": {"ε1": -9.6, "ε2": 11}, "dip_in_reflectance": {"wavelength_nm": 460, "reflectance_percent": 26}, "interband_ε2": {"0.5 eV": 78, "0.75 eV": 21, "1 eV": 12, "1.25 eV": 28, "1.5 eV": 24, "2 eV": 9.7, "3 eV": 10, "5 eV": 9.7}, "plasmonic_quality_−ε1/ε2_at_633_nm": 0.86, "colour_CIELAB": {"L*": 77, "a*": 9, "b*": 26, "C*": 28}, "sunlight_absorbed_by_an_opaque_piece_percent": 41, "daylight_through_a_10_nm_film_percent": 49, "absorption_of_a_small_sphere_in_water_um2_per_um3": {"400 to 700 nm": 24, "700 to 1350 nm": 6.0}, "mean_interband_ε2_from_800_to_2500_nm": 26}, "ground_state": {"method": "r²SCAN", "program": "dft", "energy_above_hull_meV_per_atom": 11, "magnetic_order": "none"}, "notes_on_the_results": {"notes": ["The DFT code found the electrons' ground state again for the spectrum, with its own PAW datasets, at the structure that an earlier build had relaxed. The spectrum's ε₁ includes, at each photon energy, the part from the empty bands above those that are summed, and from the atoms' cores where their datasets allow that.", "The mean ε₁ first rises through zero at 1.14 eV, but with an ε₂ of 19 that is too damped to count as a plasmon. The lowest zero that is sharp, or has little loss, is the plasmon at 11.58 eV.", "Up to 8 eV, the mean ε₂ of the transitions between bands has local peaks of 29 at 1.4 eV and 12 at 4.0 eV. It is already over 1 at 0.3 eV, the lowest energy that is looked at, so no onset is given. A clear window, in which it stays under 1 just above the plasmon, is looked for only where the plasmon lies under 5 eV.", "Between 0.5 and 5 eV, a small sphere of it in water absorbs with its most prominent peak at 2.32 eV, where its cross-section for each volume is 40 μm² per μm³ and ε is −2.4 + 6.0i. The sphere's plasmon needs ε₁ near −3.5 and a small ε₂.", "ε₁ only grazes zero at the plasmon of 11.58 eV, so a small change in ε₁ would remove that crossing. At energies just above the plasmon it stays under 0.02, and it turns negative again at 11.69 eV. Its widest positive stretch after that is from 12.13 eV to the spectrum's end, at 24.00 eV."]}, "run_times": {"this_property": ["r²SCAN single point with independent-particle optics (4 atoms, 9×9×9 k-mesh, 39 empty bands, k·p interpolation between the k-points): 49 s on 16 vCPUs (Intel Xeon)."]}}